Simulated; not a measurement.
{"formula": "NdNi2Sn2", "space_group": "P4/nmm", "property": "surface energy and work function", "of": {"face": "(1 0 1)", "termination": "Nd, with NiSn at 0.97 Å beneath it as cut"}, "method": {"name": "r²SCAN on a slab", "program": "our DFT code", "known_error": "In our r²SCAN tests, work functions were 0.2 eV too low on average and up to 0.7 (37 faces of 16 crystals), and five elements' mean surface energies within 21% of measurement; compounds' are untested."}, "notes": ["The slab has no spin, so any moment that Ni would take up at the face is left out.", "The surface stress is rough: in our test on one face of a metal, it went from 0.8 to 1.9 N/m with the mesh and the thickness.", "The cut parts a slightly buckled plane of atoms, and a face that ends in the whole plane can have very different values.", "The cut breaks 20.5 Nd–Sn (3.33 to 3.44 Å), 12.3 Nd–Ni (3.27 to 3.41 Å), 8.2 Ni–Sn (2.54 to 2.55 Å), 4.1 Ni–Ni (3.12 Å) and 4.1 Sn–Sn (3.12 Å) bonds per nm², for the two new faces together.", "The slab is bare and stoichiometric. A learned potential (PET-OMat) chose its cut and starting positions, from which r²SCAN relaxed it, with its middle held. A reconstruction may have been missed, and no other thickness was tried.", "The values leave out spin–orbit coupling.", "The remaining notes are on the crystal's structure and ground state.", "Nd is calculated as trivalent, with its 4f electrons held in the core, so their moment and levels are left out. Its PAW file is pslibrary's, regenerated with an added f projector that was set by agreement with VASP.", "The ground state's values with spin–orbit coupling are our DFT code's without it, plus the changes that VASP finds in r²SCAN, since our DFT code can't add it with our PAW files that hold 4f electrons in the core."], "caution": "The crystal's structure or ground state is in some doubt; see the notes after the results.", "values": {"surface_energy_J_per_m2": 1.31, "work_function_eV": 3.38, "tensile_surface_stress_averaged_over_directions_N_per_m": 1.6, "outer_atoms_move_out_from_slab_middle_A": {"Nd": -0.37}}, "structure": {"origin_choice": 2, "cell": {"a": 4.417, "c": 10.113}, "sites": [["Nd", "2c", 0.25, 0.25, 0.2386], ["Ni", "2a", 0.75, 0.25, 0], ["Ni", "2c", 0.25, 0.25, 0.627], ["Sn", "2b", 0.75, 0.25, 0.5], ["Sn", "2c", 0.25, 0.25, 0.8749]], "relaxed_in": "r²SCAN", "starting_structure": "a calculated one from the Materials Project", "slab": {"atoms": 30, "thickness_A": 12.1, "surface_cell": {"a": 4.42, "b": 11.04, "gamma": 90.0}}}, "ground_state": {"method": "r²SCAN", "program": "our DFT code", "energy_above_hull_meV_per_atom": 0, "magnetic_order_without_4f_moments": "none"}, "notes_on_the_results": {"notes": ["The remaining notes are on the crystal's structure and ground state.", "Learned potentials relaxed some other structures of this formula and put them higher, and DFT didn't calculate them, so one may still be lower."]}, "run_times": {"this_property": ["The learned potential PET-OMat, first guess at the structure, which DFT may not use (10 atoms): 8 s on 4 vCPUs (AMD EPYC).", "The learned potential PET-OMat, screening and relaxations of candidate slabs, 3 runs (at most 112 atoms): from 70 s (1 face) to 8.9 min (13 faces) on 16 vCPUs (AMD EPYC), summing to 12 min.", "Our DFT code, r²SCAN relaxation in a fixed cell, 3 runs (cell with vacuum): from 25 s (20 atoms, 81 k-points, 4 steps) to 55 s (30 atoms, 36 k-points, 5 steps) on 16 vCPUs (AMD EPYC), summing to 1.9 min.", "Our DFT code, r²SCAN single point, 6 runs: from 12 s (10 atoms, 1,183 k-points) to 49 s (30 atoms, 78 k-points, cell with vacuum) on 16 vCPUs (AMD EPYC), summing to 2.9 min.", "Together these used 4.4 vCPU-hours.", "These runs were for 3 cuts of its faces together."]}}